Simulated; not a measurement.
{"formula": "TaSbS4", "space_group": "P2/m", "property": "one free layer's structure and bands, and the energy to peel it off the crystal", "method": {"name": "r²SCAN+rVV10", "program": "dft", "known_error": "In our tests its exfoliation energies lay within the wide scatter of measurements for three crystals and 35% under the one measurement for a fourth, and of gapless layers only graphene has been compared, whose work function it put 0.3 eV too low."}, "notes": ["The layer's values leave out spin–orbit coupling.", "The shortest contact between the crystal's layers is S–S.", "The layer was relaxed with about 14 Å of vacuum between its images, keeping its symmetry, and wasn't tested for distortions or unstable vibrations. Its cell is converged to about 0.3% by its stress, with any steps made between relaxations in fixed cells.", "The space group and the ground state are the bulk crystal's, as are the sizes of the errors in the later notes, though their warnings about the method hold for the layer too."], "caution": "Some of these results are doubtful; see the notes after them.", "structure": {"free_layer": {"layer_group_in_its_standard_setting": "p2/m11", "cell": {"a": 3.587, "b": 6.544, "gamma": 90.0}, "columns": ["element", "x", "y", "height_Å"], "atoms": [["Ta", 0.0, 0.0, 0.0], ["Sb", 0.5, 0.5, 0.0], ["S", 0.0, 0.3, -1.437], ["S", 0.5, 0.8446, -1.395], ["S", 0.5, 0.1554, 1.395], ["S", 0.0, 0.7, 1.437]], "relaxed_in": "r²SCAN+rVV10"}, "bulk_crystal": {"cell": {"a": 6.544, "b": 3.587, "c": 6.29, "beta": 110.56}, "sites": [["Ta", "1a", 0, 0, 0], ["Sb", "1e", 0.5, 0.5, 0], ["S", "2m", 0.218, 0, 0.7566], ["S", "2n", 0.2354, 0.5, 0.2375]], "relaxed_in": "r²SCAN+rVV10", "starting_structure": "a calculated one from the Alexandria database"}}, "values": {"exfoliation_energy_meV_per_Å2": 16.7, "exfoliation_energy_meV_per_atom": 65, "exfoliation_energy_from_a_better_stacking_meV_per_Å2": 18.4, "layer_band_gap_eV": 0.0, "layer_states_at_fermi_level_per_eV_per_atom": 0.19, "layer_band_overlap_eV": 0.21, "layer_work_function_eV": 5.49, "layer_magnetic_order": "none", "layer_thickness_between_outermost_nuclei_Å": 2.87, "layer_strain_when_freed_percent": 0.0, "layer_spacing_in_the_crystal_Å": 5.89, "shortest_contact_between_layers_Å": 3.48}, "ground_state": {"method": "r²SCAN+rVV10", "program": "dft", "energy_above_hull_meV_per_atom": 31, "magnetic_order": "none"}, "notes_on_the_results": {"notes": ["By an estimate from runs of rigid layers, the crystal would gain 1.6 meV/Å² by sliding its layers to another stacking.", "The layer's bands overlap only slightly, and the method makes gaps too narrow, so the real layer may have one."]}, "run_times": {"this_property": ["r²SCAN+rVV10 single point, 11 runs (6 atoms): from 11 s (144 k-points, spin-polarised, cell with vacuum) to 26 s (1,728 k-points) on 16 vCPUs (AMD EPYC), summing to 3.3 min.", "r²SCAN+rVV10 single point, 2 runs (6 atoms, 144 k-points, cell with vacuum): 16 to 18 s each on 4 vCPUs (AMD EPYC).", "r²SCAN+rVV10 relaxation in a fixed cell, 3 runs (6 atoms, 144 k-points, cell with vacuum): from 9 s (4 steps) to 13 s (5 steps) on 16 vCPUs (AMD EPYC), summing to 33 s.", "r²SCAN+rVV10 single point with band energies, 3 runs (6 atoms, 144 k-points, cell with vacuum): from 9 s (bands at 30 k-points) to 13 s (bands at 168 k-points) on 16 vCPUs (AMD EPYC), summing to 32 s.", "Together these used 72 vCPU-minutes."]}}